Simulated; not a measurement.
{"formula": "Sc7BCl12", "space_group": "R3", "property": "relaxed structure and formation energy", "method": {"name": "r²SCAN", "program": "dft", "known_error": "On oxides and halides in our tests, it missed measured formation enthalpies by 0.07 eV per atom and volumes by 1% on average. Its competing phases and elements may have used any of our builds. Put on one zero, their energies agreed within 0.13 meV per atom in nine of ten, but about one magnetic run in fifty ended in another state."}, "notes": ["A learned potential took the relaxation's first steps, and DFT finished it. No distortion of lower symmetry was looked for, except any that an order of spins or orbitals brings, so the crystal may be unstable against one.", "The hull is built from a list of measured and predicted phases of these elements, in the same method. Most of those were relaxed by a learned potential and then loosely by DFT, which in a few left the potential's cell as it was.", "In our tests the cohesive energies of 22 transition metals missed by 0.4 eV per atom on average, and a compound carries its elements' errors in proportion.", "A label such as Sc1 counts that element's sites, in the structure's order.", "The formation energy is relative to hcp Sc (ferromagnetic in r²SCAN, unlike the real metal; the moments lower that metal by about 40 meV per Sc atom), α-rhombohedral B and Cl₂ molecules.", "Its gap is called direct or indirect in the zone of the magnetic cell, which is twice as large as the crystal's primitive cell and folds its bands.", "r²SCAN can choose the wrong magnetic order, or give one to a crystal that really has none."], "caution": "Some of these results are doubtful; see the notes after them.", "values": {"formation_energy_eV_per_atom": -2.143, "energy_above_hull_meV_per_atom": 0, "cohesive_energy_eV_per_atom": 4.64, "band_gap_eV": 0.31, "gap_is_direct": false, "least_direct_gap_eV": 0.39, "density_g_per_cm3": 2.83, "volume_Å3_per_atom": 22.05, "magnetic_order": "antiferromagnetic", "kind_of_order_is_decided_in_this_method": true, "net_moment_μB_per_formula_unit": 0.0, "dimensions_of_bonding": 3, "is_polar": true, "nearest_neighbours_Å": {"Sc–B": 2.32, "Sc–Cl": 2.52}, "neighbours": {"Sc1": "6 Cl (3 at 2.52 and 3 at 2.59 Å) [ScCl₆ octahedron, angles 85 to 95°]", "Sc2 and Sc3": "1 B at 2.32 to 2.33 Å, 5 Cl at 2.54 to 2.77 Å and 4 Sc at 3.27 to 3.33 Å [ScBCl₅ octahedron, angles 82 to 97°]", "B": "6 Sc (3 at 2.32 and 3 at 2.33 Å)", "Cl1 and Cl3": "3 Sc at 2.54 to 2.77 Å", "Cl2 and Cl4": "3 Sc at 2.52 to 2.62 Å"}, "lowest_mixture_of_other_formulas": [{"formula": "Sc10B2Cl15", "space_group": "P-1", "share_of_atoms": 0.675, "formation_energy_eV_per_atom": -2.045, "structure_is_by_analogy": true}, {"formula": "ScCl3", "space_group": "R-3", "share_of_atoms": 0.2, "formation_energy_eV_per_atom": -2.446, "structure_is_from": "the Materials Project"}, {"formula": "Sc2Cl3", "space_group": "Pbam", "share_of_atoms": 0.125, "formation_energy_eV_per_atom": -2.037, "structure_is_from": "our own calculations"}], "energy_above_that_mixture_meV_per_atom": -19}, "measured": ["Measured at an unlisted temperature, in space group R-3: a = 13.014 Å and c = 8.899 Å (Hwu and Corbett, Journal of Solid State Chemistry, 1986; COD 1511042). The relaxed volume is 1.4% larger. The relaxed crystal is less symmetric than the measured one: its cell's shape differs by strains of up to 0.3%, and its atoms are displaced by up to 0.15 Å.", "Measured on Sc7BCl12 (R-3): volume 21.75 Å³/atom (diffraction)."], "structure": {"cell": {"a": 13.091, "c": 8.915}, "sites": [["Sc", "3a", 0, 0, 0], ["Sc", "9b", 0.0445, 0.164, 0.3705], ["Sc", "9b", 0.1608, 0.1173, 0.6695], ["B", "3a", 0, 0, 0.5155], ["Cl", "9b", 0.0243, 0.5869, 0.1785], ["Cl", "9b", 0.0512, 0.1839, 0.8521], ["Cl", "9b", 0.1063, 0.3575, 0.1896], ["Cl", "9b", 0.1734, 0.1251, 0.1809]], "relaxed_in": "r²SCAN", "before_relaxation": {"source": "a measured one from the Crystallography Open Database", "space_group": "R-3", "cell": {"a": 13.014, "c": 8.899}, "sites": [["Sc", "3a", 0, 0, 0], ["Sc", "18f", 0.0439, 0.163, 0.3498], ["B", "3b", 0, 0, 0.5], ["Cl", "18f", 0.0227, 0.5856, 0.1609], ["Cl", "18f", 0.0499, 0.1791, 0.8354]]}}, "notes_on_the_results": {"notes": ["The crystal's relaxation began in space group R-3 with 20 atoms in the primitive cell, and didn't keep that symmetry.", "Through its 6 Cl, Sc1 shares edges with 6 Sc. Through their 5 Cl, Sc2 and Sc3 each share edges with 2 Sc, and corners with 6 Sc (Sc–Cl–Sc 78 to 177°). That count leaves out B.", "Another structure of this formula, a measured one (COD 1511042) in space group R-3, lies 5 meV per atom above the crystal, which counts as a tie, and has nearly the same volume.", "Without a U, the gap in r²SCAN of a compound with moments on an open d shell can be several times too narrow."]}, "run_times": {"relaxation_and_ground_state": ["r²SCAN single point, 2 runs (20 atoms): 13 s (4×4×4 k-mesh, light settings) and 20 s (3×3×3 k-mesh, spin-polarised) on 4 vCPUs (AMD EPYC).", "r²SCAN single point, 20 runs (spin-polarised): from 7 s (20 atoms, 4×4×4 k-mesh, light settings) to 38 s (40 atoms, 108 k-points) on 16 vCPUs (AMD EPYC), summing to 7.6 min.", "r²SCAN relaxation, 3 runs (spin-polarised): from 16 s (20 atoms, 54 k-points, 5 steps) to 42 s (40 atoms, 3×3×3 k-mesh, 6 steps) on 16 vCPUs (AMD EPYC), summing to 79 s.", "r²SCAN single point with band energies, 2 runs (40 atoms, 108 k-points, spin-polarised): 58 s (bands at 11 k-points) and 83 s (bands at 27 k-points) on 16 vCPUs (AMD EPYC).", "Together these used 3.0 vCPU-hours."]}}